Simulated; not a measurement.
{"formula": "Ba2BiScO5", "space_group": "Cmc2_1", "property": "electronic permittivity and Born charges", "method": {"name": "HSE06 perturbation theory, with the ions held, on the structure from r²SCAN", "program": "dft", "known_error": "In our tests of HSE06 on 19 crystals without moments, the electronic permittivity was typically 2% from the measured one, and at worst 35% too low."}, "notes": ["The indices and the reflectance, at normal incidence, hold well below the gap and above the vibrations, and the polarisability is by Clausius and Mossotti's relation. A single permittivity is a mean over directions, and the single index and the reflectance follow from the mean electronic permittivity. The principal indices are listed lowest first, and the birefringence is their spread.", "Tensors have x along a and y in the plane of a and b, and a Born tensor is that of the atom at its site's listed position, with a row for each direction of the field. An element's sites are numbered in the structure's order.", "The values leave out spin–orbit coupling.", "The remaining notes are on the crystal's structure and ground state.", "With spin–orbit coupling a gap in r²SCAN is usually too narrow, so it needn't be nearer the real one than the gap without."], "caution": "Some of these results are doubtful; see the notes after them.", "structure": {"cell": {"a": 3.636, "b": 15.029, "c": 11.19}, "sites": [["Ba", "4a", 0, 0.1057, 0], ["Ba", "4a", 0, 0.1351, 0.3874], ["Bi", "4a", 0, 0.2118, 0.6801], ["Sc", "4a", 0, 0.4712, 0.2291], ["O", "4a", 0, 0.0655, 0.6557], ["O", "4a", 0, 0.286, 0.0397], ["O", "4a", 0, 0.3293, 0.3048], ["O", "4a", 0, 0.3995, 0.6796], ["O", "4a", 0, 0.4932, 0.8986]], "relaxed_in": "r²SCAN", "starting_structure": "a calculated one from the Alexandria database"}, "values": {"electronic_permittivity": 4.42, "refractive_index": 2.1, "principal_refractive_indices": [2.019, 2.084, 2.202], "birefringence": 0.183, "reflectance_below_the_gap": 0.126, "electronic_polarisability_Å3_per_formula_unit": 19.4, "electronic_permittivity_tensor": [[4.85, 0, 0], [0, 4.34, 0], [0, 0, 4.08]], "born_charges_e": [{"site": "Ba1", "mean": 2.78, "tensor": [[2.7, 0, 0], [0, 2.58, 0.11], [0, 0.3, 3.05]]}, {"site": "Ba2", "mean": 2.77, "tensor": [[2.87, 0, 0], [0, 2.7, 0.1], [0, 0.32, 2.74]]}, {"site": "Bi", "mean": 4.25, "tensor": [[6.21, 0, 0], [0, 3.81, -0.37], [0, -0.43, 2.72]]}, {"site": "Sc", "mean": 3.37, "tensor": [[2.97, 0, 0], [0, 4.18, 0.02], [0, 0.13, 2.96]]}, {"site": "O1", "mean": -2.41, "tensor": [[-2.63, 0, 0], [0, -3.16, 0.11], [0, 0.05, -1.44]]}, {"site": "O2", "mean": -2.82, "tensor": [[-4.0, 0, 0], [0, -1.72, 0], [0, 0.09, -2.74]]}, {"site": "O3", "mean": -2.74, "tensor": [[-3.8, 0, 0], [0, -2.16, -0.05], [0, -0.46, -2.25]]}, {"site": "O4", "mean": -2.73, "tensor": [[-2.02, 0, 0], [0, -3.81, -0.27], [0, -0.39, -2.37]]}, {"site": "O5", "mean": -2.45, "tensor": [[-2.3, 0, 0], [0, -2.4, 0.02], [0, 0.19, -2.66]]}]}, "ground_state": {"method": "r²SCAN", "program": "dft", "energy_above_hull_meV_per_atom": 99, "magnetic_order": "none"}, "notes_on_the_results": {"notes": ["The structure's stability wasn't tested in HSE06. In r²SCAN a vibration at Γ is imaginary, at 125i cm⁻¹.", "The remaining notes are on the crystal's structure and ground state.", "Without spin–orbit coupling, a wide gap in r²SCAN of an oxide of Bi is typically within about 10% of the measured edge of absorption."]}, "run_times": {"this_property": ["HSE06 single point (18 atoms, 20 k-points): 33 s on 16 vCPUs (Intel Xeon).", "HSE06 DFPT permittivity and Born charges with their ground state (18 atoms, 20 k-points, further k-points of its own for the field's response): 2.4 min on 16 vCPUs (Intel Xeon).", "Together these used 47 vCPU-minutes."]}}